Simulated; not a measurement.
{"formula": "C24H20BCs", "space_group": "I-42m", "property": "large polarons", "method": {"name": "r²SCAN+rVV10, by Fröhlich's model and Feynman's solution of it, from the band masses, the Born charges and the vibrations at Γ, with the response to a field in r²SCAN", "program": "dft", "known_error": "In our tests on six simple semiconductors and halides, the electrons' coupling lay within 20% of the value that follows from measurements in five (listed by Devreese, arXiv:cond-mat/0004497) and was half of it in CuCl (whose measured phonon we took from memory), and holes, edges of d or f bands and compounds of Pb, Bi or Po weren't tested."}, "notes": ["Masses are in electron masses, at the polar phonons' energy from each band edge, and α is the Fröhlich coupling. The model leaves out short-range forces, which can trap a carrier whatever its α.", "Here k is in the reciprocal vectors of the cell that is given.", "The remaining notes are on the crystal's structure and ground state.", "The gap in r²SCAN+rVV10 is typically 20 to 30% too narrow, by our tests."], "structure": {"cell": {"a": 11.036, "c": 8.295}, "sites": [["Cs", "2a", 0, 0, 0], ["B", "2b", 0, 0, 0.5], ["C", "8i", 0.0829, 0.0829, 0.3785], ["C", "8i", 0.2116, 0.2116, 0.1347], ["C", "16j", 0.0408, 0.1933, 0.3154], ["C", "16j", 0.1032, 0.2568, 0.1963], ["H", "8i", 0.2408, 0.2408, 0.5393], ["H", "16j", 0.0447, 0.2295, 0.6418], ["H", "16j", 0.0662, 0.341, 0.1496]], "relaxed_in": "r²SCAN+rVV10", "starting_structure": "a measured one from the Crystallography Open Database"}, "values": {"electron_frohlich_coupling": 1.07, "electron_polaron_binding_meV": 30, "electron_polaron_mass_m_e": 3.0, "hole_frohlich_coupling": null, "hole_polaron_binding_meV": null, "hole_polaron_mass_m_e": null, "mean_longitudinal_polar_phonon_meV": 28}, "ground_state": {"method": "r²SCAN+rVV10", "program": "dft", "energy_above_hull_meV_per_atom": 133, "magnetic_order": "none"}, "notes_on_the_results": {"notes": ["ε∞ is 2.69 and ε₀ is 2.91, and 1/ε∞ − 1/ε₀, as a mean over directions, is 0.0283. The longitudinal polar modes that screen most lie between 11 and 94 meV. One mean stands for them only roughly.", "Electrons, at a point near k = (0, 0, 0.38): the conductivity mass is 2.5, and α uses ⟨√m⟩² = 2.3. Summed over the polar modes, α is 1.07, and with a mean phonon of 27 meV the length √(ħ/2mω) is 7.8 Å. The polaron is bound by 29.7 meV, and its mass is 3.0.", "Holes, at the zone-boundary point k = (0.5, 0, 0.5): the conductivity mass is 16, and α uses ⟨√m⟩² = 12. Summed over the polar modes, α is 2.54, and with a mean phonon of 28 meV the length √(ħ/2mω) is 3.3 Å. The polaron is bound by 73.9 meV, and its mass is 31. With the band's anisotropy, the coupling adds to the polaron's mass, to first order, as α = 3.45 would in a round band. By direction and band, the masses run from about 3.4 to 39 or more, so one mass stands for them only roughly. So heavy a carrier, with so short a length, may really be a small polaron, which this model doesn't describe. Many carriers would lie further from the edge than the band was followed, so the conductivity mass and the polaron's mass are rough. None of these numbers for the holes counts as a value, since in some directions their band turns back short of the energy at which its mass is fitted, so that the fitted masses jump from one direction to the next.", "Each band within 0.12 eV of an edge is calculated out to 0.4 Å⁻¹ from it, and interpolated smoothly between the calculated directions. The conductivity mass is from the carriers' mean squared speed in those bands, by Boltzmann's weights. Their kT is set to two fifths of the phonons' energy, so that a parabolic band's current would be carried at that energy.", "For the coupling and the range of masses, a band is taken as a parabola in each direction, which understates α and the polaron's mass where it flattens further out. Where it doesn't reach the phonons' energy, the parabola is fitted where it comes nearest to that, and is rough. In the coupling, a split-off band counts by its Boltzmann factor at 300 K, or is left out if it's over 0.04 eV away and flat in some direction. A polaron's mass is the conductivity mass times the factor that Feynman's whole solution gives for the ellipsoid that best fits its band.", "The remaining notes are on the crystal's structure and ground state.", "Its volume ends 6% smaller than in the measured structure from which it began. The calculation leaves out thermal and zero-point expansion."]}, "run_times": {"this_property": ["r²SCAN+rVV10 finite-difference Γ-point phonons with their ground state (46 atoms, 3×3×3 k-mesh): 3.7 min on 16 vCPUs (Intel Xeon).", "r²SCAN DFPT permittivity and Born charges with their ground state (46 atoms, 3×3×3 k-mesh, further k-points of its own for the field's response): 17 s on 16 vCPUs (AMD EPYC).", "r²SCAN+rVV10 single point with band energies, 2 runs (46 atoms, 3×3×3 k-mesh): 20 s (bands at 49 k-points) and 46 s (bands at 105 k-points) on 16 vCPUs.", "Together these used 82 vCPU-minutes."]}}